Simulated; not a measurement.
{"formula": "Sc5Pd2Ga5", "space_group": "Immm", "property": "plasma frequency and Fermi velocity", "method": {"name": "r²SCAN", "program": "The DFT code and BoltzTraP2 26.3.1", "known_error": "In our tests on 28 metals, its plasma frequencies missed the measured ones by 13% in the median and were mostly too high, most of all in the magnets Fe and FeSn, at 1.7 and 2.6 times the measured."}, "notes": ["BoltzTraP2 interpolated the bands from 457 irreducible k-points. The sums over the Fermi surface are at 300 K, without spin–orbit coupling. The plasma frequency is Drude's, unscreened. All electrons are taken to have one mean free path λ, which isn't calculated. Correlations that make electrons heavier are left out."], "values": {"plasma_frequency_eV": 2.64, "rms_fermi_velocity_1e5_m_per_s": 2.71, "resistivity_times_mean_free_path_1e-16_ohm_m2": 20.3, "lowest_plasma_frequency_eV": 2.4, "highest_plasma_frequency_eV": 2.81, "resistivity_times_mean_free_path_along_best_axis_1e-16_ohm_m2": 18.2, "resistivity_times_mean_free_path_along_worst_axis_1e-16_ohm_m2": 24.1}, "structure": {"cell": {"a": 4.31, "b": 8.754, "c": 11.664}, "sites": [["Sc", "2a", 0, 0, 0], ["Sc", "8l", 0, 0.3062, 0.145], ["Pd", "4j", 0.5, 0, 0.16], ["Ga", "2c", 0.5, 0.5, 0], ["Ga", "4h", 0, 0.2928, 0.5], ["Ga", "4i", 0, 0, 0.2713]], "relaxed_in": "r²SCAN", "starting_structure": "a calculated one from the Alexandria database"}, "ground_state": {"method": "r²SCAN", "program": "dft", "energy_above_hull_meV_per_atom": 38, "magnetic_order": "none"}, "notes_on_the_results": {"notes": ["The plasma frequency is 2.81 eV along c, 2.69 along a and 2.40 along b, with a root mean square of 2.64. On their own k-mesh, these sums have 0.66 states per eV and atom at the Fermi level.", "The resistivity times λ is 18.2 × 10⁻¹⁶ Ω m² along c, 19.4 along a and 24.1 along b, with a harmonic mean of 20.3."]}, "run_times": {"this_property": ["r²SCAN single point with band energies, 5 runs (12 atoms, 288 k-points): from 12 s (bands at 77 k-points) to 31 s (bands at 457 k-points) on 16 vCPUs (AMD EPYC), summing to 1.7 min.", "BoltzTraP2, band interpolation and Boltzmann transport, 3 runs (12 atoms, 7 bands): from 3 s (77 irreducible k-points) to 3 s (457 irreducible k-points) on 4 vCPUs (AMD EPYC), summing to 9 s.", "Together these used 28 vCPU-minutes."]}}